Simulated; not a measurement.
{"film": "amorphous In–Ga–Zn oxide (In:Ga:Zn = 10:1:1)", "defect": "one H in an oxygen vacancy", "method": "Plane-wave PAW DFT in VASP 6.6.1, with the potentials In_d, Ga_d_GW, Zn, O and H, at 450 eV, in a periodic amorphous cell of about 72 metal atoms, made self-consistent at the one k-point (¼, ¼, ¼). Each run begins with a rough one in PBEsol, which in a charged cell gives a BRMIX warning, as it starts from neutral atoms. Every run is a single point at a structure that r²SCAN relaxed in our DFT code, in a cell that a learned potential had quenched. A defect's structure is a minimum from a search about one site. It needn't be the lowest there, nor its charge the stable one. The cell has one defect for about 100 O, and a uniform background cancels any charge. Its O are matched to the perfect film's by the least movement, which also names any vacant site, and a distance from the defect is from the nearest of that site and its H. r²SCAN and LAK are meta-GGAs, and HSE06 is a screened hybrid. A shift is a core electron's binding energy, as XPS sees it, less its element's mean in the perfect cell. An initial-state shift has no hole, and is that of the depth of r²SCAN's 1s level, for the metals too. A shift with the hole comes from the cost in total energy of taking an electron from one atom's O 1s, In 3d, Ga 2p or Zn 2p shell and out of the cell, while the valence electrons relax, without spin, and the atoms and the other core electrons are held. That cost less the 1s level's depth is set against its mean over eight O, or two atoms of that metal, drawn at random from the perfect cell, and the difference is added to the initial-state shift. A defect's cell is aligned with the perfect one on the levels of the half of the atoms that lie furthest from the defect. The atoms described are any hydroxyl's O, the nearest metal to any H on metal and, where electrons are trapped, the nearby metal or pair of metals whose spheres gain most s electrons in r²SCAN. Beside an H, those must also match the metals that hold the electrons in our DFT code. If that leaves no O or no metal, the most changed one is added, which is that within 4 Å whose 1s level the defect moves most, up or down. In, Ga and Zn count as bonded to O within 2.65, 2.35 and 2.5 Å, and to H within 2.45, 2.2 and 2.25, and H to O within 1.3.", "film's_making": "The film is modelled by 7 cubic, periodic and stoichiometric cells of 177 atoms, with no surface and no hydrogen of their own. A learned potential cooled each from a melt, at 30 K/ps from 1,900 to 700 K, at no pressure. Most compositions were cooled more slowly, but those like this one then tend to crystallise. 1 more of this film's cells was dropped for beginning to crystallise. r²SCAN relaxed the cells to zero pressure, though a cube keeps a shear stress of about 1 GPa, and aged them: it put a vacancy (neutral, and +2) or a proton at each O, or a hydride beside each metal atom, relaxed, undid that and relaxed again, and kept any form that was over 0.04 eV lower with no O–O or metal–metal bond. A wider search can still find lower ones. A sputtered or ALD film isn't made so, and its structure may differ.", "known_errors": "An initial-state shift can have the wrong sign beside a defect: in our first 450 or so defects, r²SCAN's hole added 0.4 to 1.0 eV at a hydroxyl, and took 0.3 to 1.0 eV from a metal with trapped electrons, 0.2 ± 0.1 from a hydride's metal and 0.1 ± 0.2 from an O beside a vacancy. Beside a charged defect that was alone, with no free carriers, the shifts would be roughly 0.2 eV higher for each positive charge and lower for each negative one, which can be 100% of them, and that isn't added. The few drawn atoms leave the zero of the shifts with a hole unsure by about 0.04 eV, or 8% of a shift of 0.5 eV. In five defects' cells, a cutoff of 600 eV or four k-points moved r²SCAN's shifts by at most 0.01 eV, or 2% of their mean size. Between gases, such shifts were within about 5% of those of PySCF with all electrons, though each metal had only two or three gases. No larger cell was tried, and no second code has repeated a film.", "lab_check": "Against hydroxyls' measured O 1s shifts in eight crystalline hydroxides and oxyhydroxides, r²SCAN's were 14% (0.16 eV) off on average, mostly too small, which passes our bar of 25%. LAK's and HSE06's were 12% off. In amorphous InGaZnO₄, ZnGa₂O₄ and ZnAl₂O₄, seven separations of O 1s from a metal's line, less the same in that metal's own oxide, were 92% (0.23 eV) off in r²SCAN, which misses that bar, though the sources themselves scatter by 0.1 to 0.3 eV. The shifts of metal–metal bonds in GaSe and InSe had the right sign and were 33% too small, but are too few for a test. No shift at a vacancy or a hydride was checked.", "series": "XPS shifts: single H atoms in oxygen vacancies in amorphous In–Ga–Zn oxide (In:Ga:Zn = 10:1:1)", "cell": {"name": "cell 2, site 77", "atoms_with_no_defect": "In60 Ga6 Zn6 O105", "side_Å": 13.31, "film's_density_g/cm³": 6.57}, "charge": "+1", "hydrogen_is": "H on metal", "metals_about_the_vacant_site_in_the_perfect_film": "In2GaZn", "atoms_within_4_Å_of_the_defect_or_described_below,_by_their_numbers_in_this_cell,_xyz_in_Å": "the vacant site: 0.29 -0.04 0.42; H 176: 0.00 0.00 0.00; In 6: 1.11 0.20 -1.55; In 12: -0.64 2.00 0.47; Zn 69: 0.03 -1.35 2.12; O 82: 0.94 1.73 1.85; Ga 64: 2.35 0.54 1.44; O 168: 2.19 -1.34 1.40; O 112: 2.70 1.07 -0.30; O 106: 0.49 2.34 -1.38; O 109: -2.09 -1.79 -0.71; O 97: -0.64 0.34 -2.85; O 74: -1.88 -0.93 2.36; O 162: -2.47 1.40 1.13; O 156: 2.23 -1.59 -1.75; O 91: -0.32 -3.13 1.31; In 59: -3.31 -0.54 0.55; Ga 65: -1.22 -3.30 -0.29; O 80: 1.01 -0.97 3.81; In 51: -2.27 -0.97 -2.64; O 144: -3.43 0.45 -1.42; In 53: 3.53 -2.21 -0.20", "atoms": [{"line": "O 1s of atom 168", "is": "the most changed O within 4 Å", "neighbours_(and_how_many_O_each_metal_has)": "Ga at 1.89 Å (4 O), In at 2.14 Å (5 O), In at 2.26 Å (5 O), Zn at 2.28 Å (4 O)", "from_the_defect_Å": 2.5, "in_the_perfect_film": "Ga at 1.92 Å (5 O), In at 2.05 Å (5 O), In at 2.13 Å (5 O)", "moved_from_there_Å": 0.31, "initial-state_shift_in_r²SCAN_eV": 0.77, "of_which_the_change_from_the_perfect_film_eV": 0.67, "shift_with_the_hole_eV": {"r²SCAN": 0.78, "LAK": 0.79, "HSE06": 0.82}}, {"line": "In 3d of atom 6", "is": "the nearest metal to an H on metal", "neighbours": "O at 2.13, 2.19, 2.20, 2.23 and 2.26 Å; H at 1.92 Å; nearest metal In at 3.22 Å", "from_the_defect_Å": 1.92, "in_the_perfect_film": "O at 2.13, 2.13, 2.18, 2.22, 2.23 and 2.29 Å; nearest metal Ga at 3.10 Å", "moved_from_there_Å": 0.06, "initial-state_shift_in_r²SCAN_eV": 0.48, "of_which_the_change_from_the_perfect_film_eV": 0.3, "shift_with_the_hole_eV": {"r²SCAN": 0.29, "LAK": 0.3, "HSE06": 0.28}}], "other_atoms_within_4_Å": {"columns": "the atom (and its neighbours), its distance from the defect in Å, its initial-state shift in r²SCAN, and the change in that from the perfect film, in eV", "rows": ["In 12 (4 O and 1 H, was 5 O) 2.15 0.28 0.46", "Zn 69 (4 O) 2.16 0.71 0.68", "O 82 (In2Ga) 2.36 0.17 0.53", "Ga 64 (4 O, was 5 O) 2.37 0.19 0.31", "O 112 (In3Ga) 2.75 0.29 0.23", "O 106 (In4) 2.76 0.60 0.13", "O 109 (In2Ga) 2.84 0.07 0.08", "O 97 (In4) 2.95 0.28 0.03", "O 74 (In3Zn) 3.05 0.29 0.13", "O 162 (In3) 3.06 -0.20 0.11", "O 156 (In4) 3.25 0.48 0.04", "O 91 (Ga2Zn) 3.27 0.47 0.05", "In 59 (6 O) 3.39 0.04 0.09", "Ga 65 (4 O) 3.53 -0.07 0.05", "O 80 (In2GaZn) 3.58 0.20 0.08", "In 51 (5 O) 3.61 -0.02 0.02", "O 144 (In2Zn2) 3.74 -0.51 0.03", "In 53 (5 O) 3.95 0.51 0.26"]}, "initial-state_shifts_in_r²SCAN_of_the_cell's_104_O": {"mean_change_from_the_perfect_film_of_the_12_within_4_Å_eV": 0.18, "greatest_eV": {"here": 1.03, "at_the_same_sites_in_the_perfect_film": 1.03}, "number_over_+0.8_eV": {"here": 2, "at_the_same_sites_in_the_perfect_film": 2}}, "rough_addition_to_the_shifts_beside_the_defect_if_it_were_alone,_with_no_background_or_free_carriers,_as_a_point_charge_in_the_film's_calculated_static_permittivity_eV": 0.17, "mean_seconds_for_one_hole_on_16_vCPUs,_with_the_last_two_starting_from_r²SCAN's_orbitals": {"the start in PBEsol": 236, "r²SCAN": 340, "LAK": 430, "HSE06": 2708}, "run_times": ["r²SCAN ground state, with core levels and field gradients, in VASP, 2 runs (177 atoms): 630 to 702 s each on 16 vCPUs (Intel Xeon).", "single points with a core hole in r²SCAN, then LAK, then HSE06, in VASP, 2 runs (177 atoms): 3,702 to 3,734 s each on 16 vCPUs (Intel Xeon).", "LAK ground state, with core levels and field gradients, in VASP (177 atoms): 999 s on 16 vCPUs (AMD EPYC).", "HSE06 ground state, with core levels and field gradients, in VASP (177 atoms): 4,157 s on 16 vCPUs (AMD EPYC)."]}